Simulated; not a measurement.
{"formula": "Ca5InAl2", "space_group": "I4/mcm", "property": "surface energy and work function", "of": {"face": "(0 0 1)", "termination": "half a plane of In, with 2 Ca at 1.62 Å beneath it as cut"}, "method": {"name": "r²SCAN on a slab", "program": "dft", "known_error": "In our r²SCAN tests on four faces of Fe and Ni, work functions were 0.25 to 1.0 eV too low, and Fe's mean surface energy matched measurement; other magnets' are untested."}, "notes": ["The slab was started in the crystal's magnetic order, and no other was tried at the face.", "The surface stress is rough: in our test on one face of a metal, it went from 0.8 to 1.9 N/m with the mesh and the thickness.", "The cut leaves half of one plane on each side, and a face that ends in a whole plane can have very different values.", "The cut breaks 14.9 Ca–In (3.43 to 3.77 Å) and 5.9 Ca–Ca (3.65 Å) bonds per nm², for the two new faces together.", "The slab is bare and stoichiometric. A learned potential (PET-OMat) chose its cut and starting positions, from which r²SCAN relaxed it. A reconstruction may have been missed, and no other thickness was tried."], "caution": "The crystal's structure or ground state is in some doubt; see the notes after the results.", "values": {"surface_energy_J_per_m2": 0.63, "work_function_eV": 3.19, "tensile_surface_stress_averaged_over_directions_N_per_m": -0.2, "outer_atoms_move_out_from_slab_middle_A": {"In": -0.73}}, "structure": {"cell": {"a": 8.205, "c": 15.074}, "sites": [["Ca", "4c", 0, 0, 0], ["Ca", "16l", 0.177, 0.677, 0.1427], ["In", "4a", 0, 0, 0.25], ["Al", "8h", 0.3902, 0.8902, 0]], "relaxed_in": "r²SCAN", "starting_structure": "a calculated one from the Alexandria database", "slab": {"atoms": 32, "thickness_A": 15.1, "surface_cell": {"a": 8.2, "b": 8.2, "gamma": 90.0}}}, "ground_state": {"method": "r²SCAN", "program": "dft", "energy_above_hull_meV_per_atom": 25, "magnetic_order": "ferromagnetic", "kind_of_order_is_decided_in_this_method": false}, "notes_on_the_results": {"notes": ["Another cut of this face gives 0.66 J/m², as the mean of its two sides.", "The remaining notes are on the crystal's structure and ground state.", "The magnetic order is undecided, since no order with opposed spins was tried. DFT often gives a metal weak moments that the real one lacks, so this one's may not be real."]}, "run_times": {"this_property": ["The learned potential PET-OMat, first guess at the structure, which DFT may not use (16 atoms): 8 s on 4 vCPUs (AMD EPYC).", "The learned potential PET-OMat, screening and relaxations of candidate slabs, 3 runs (at most 96 atoms): from 67 s (1 face) to 7.9 min (14 faces) on 16 vCPUs (AMD EPYC), summing to 10 min.", "r²SCAN relaxation in a fixed cell, 7 runs (spin-polarised, cell with vacuum): from 56 s (32 atoms, 25 k-points, 5 steps) to 27 min (64 atoms, 12 k-points, 5 steps) on 16 vCPUs, summing to 71 min.", "r²SCAN single point, 12 runs (spin-polarised): from 1.9 min (16 atoms, 432 k-points) to 31 min (64 atoms, 24 k-points, cell with vacuum) on 16 vCPUs, summing to 1.9 h.", "Together these used 52 vCPU-hours.", "These runs were for 7 cuts of its faces together."]}}